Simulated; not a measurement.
{"formula": "Sc6CO5", "space_group": "C2/m", "property": "plasma frequency and Fermi velocity", "method": {"name": "r²SCAN", "program": "The DFT code and BoltzTraP2 26.3.1", "known_error": "In our tests on 28 metals, its plasma frequencies missed the measured ones by 13% in the median and were mostly too high, most of all in the magnets Fe and FeSn, at 1.7 and 2.6 times the measured."}, "notes": ["BoltzTraP2 interpolated the bands from 1241 irreducible k-points. The sums over the Fermi surface are at 300 K, without spin–orbit coupling. The plasma frequency is Drude's, unscreened. All electrons are taken to have one mean free path λ, which isn't calculated. Correlations that make electrons heavier are left out."], "structure": {"cell": {"a": 5.485, "b": 9.511, "c": 5.499, "beta": 109.37}, "sites": [["Sc", "4i", 0.245, 0, 0.7565], ["Sc", "8j", 0.2441, 0.1628, 0.2439], ["C", "2a", 0, 0, 0], ["O", "2d", 0, 0.5, 0.5], ["O", "4g", 0, 0.3331, 0], ["O", "4h", 0, 0.1672, 0.5]], "relaxed_in": "r²SCAN", "starting_structure": "a calculated one from the Alexandria database"}, "values": {"plasma_frequency_eV": 5.08, "rms_fermi_velocity_1e5_m_per_s": 6.06, "resistivity_times_mean_free_path_1e-16_ohm_m2": 12.0, "lowest_plasma_frequency_eV": 4.92, "highest_plasma_frequency_eV": 5.22, "resistivity_times_mean_free_path_along_best_axis_1e-16_ohm_m2": 11.6, "resistivity_times_mean_free_path_along_worst_axis_1e-16_ohm_m2": 12.7}, "ground_state": {"method": "r²SCAN", "program": "dft", "energy_above_hull_meV_per_atom": 14, "magnetic_order": "none"}, "notes_on_the_results": {"notes": ["The plasma frequency is 5.22 eV at 3° from a, 5.09 along b and 4.92 at 3° from the normal to the ab plane, with a root mean square of 5.08. On their own k-mesh, these sums have 0.30 states per eV and atom at the Fermi level.", "The resistivity times λ is 11.6 × 10⁻¹⁶ Ω m² at 3° from the normal to the bc plane, 11.9 along b and 12.7 at 3° from c, with a harmonic mean of 12.0."]}, "run_times": {"this_property": ["r²SCAN single point with band energies, 5 runs (12 atoms, 288 k-points): from 10 s (bands at 165 k-points) to 20 s (bands at 1,241 k-points) on 16 vCPUs (AMD EPYC), summing to 75 s.", "BoltzTraP2, band interpolation and Boltzmann transport, 3 runs (12 atoms, 5 bands): from 8 s (165 irreducible k-points) to 13 s (1,241 irreducible k-points) on 4 vCPUs (AMD EPYC), summing to 30 s.", "Together these used 22 vCPU-minutes."]}}